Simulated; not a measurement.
{"formula": "Sr3LaAs3", "space_group": "P2_13", "property": "electric field gradients and quadrupole couplings", "method": {"name": "r²SCAN+rVV10", "program": "dft", "known_error": "In our tests on 74 crystals, 83 quadrupole couplings of various elements lay typically 10% from the measured ones, and within 25% four times in five, though small ones can be far off."}, "notes": ["The gradients are for atoms at rest. Vzz is the tensor's principal value of largest size. A coupling is the size of eQVzz/h, for the isotope's tabulated quadrupole moment Q (Stone, IAEA, INDC(NDS)-0833, 2021). A site's number counts its element's sites in the structure's order.", "The remaining notes are on the crystal's structure and ground state.", "The gap in r²SCAN+rVV10 is typically 20 to 30% too narrow, by our tests."], "values": {"sites": {"Sr1": {"Vzz_1e21_V_per_m2": -2.58, "asymmetry": 0.0, "isotope": "87Sr", "quadrupole_coupling_size_MHz": 19.0, "highest_NQR_line_MHz": 3.17}, "Sr2": {"Vzz_1e21_V_per_m2": -1.98, "asymmetry": 0.0, "isotope": "87Sr", "quadrupole_coupling_size_MHz": 14.6, "highest_NQR_line_MHz": 2.43}, "Sr3": {"Vzz_1e21_V_per_m2": -1.98, "asymmetry": 0.0, "isotope": "87Sr", "quadrupole_coupling_size_MHz": 14.6, "highest_NQR_line_MHz": 2.43}, "La": {"Vzz_1e21_V_per_m2": -3.39, "asymmetry": 0.0, "isotope": "139La", "quadrupole_coupling_size_MHz": 16.9, "highest_NQR_line_MHz": 3.62}, "As": {"Vzz_1e21_V_per_m2": 5.71, "asymmetry": 0.15, "Vzz_axis": "at 81° to its shortest bond (to La)", "isotope": "75As", "quadrupole_coupling_size_MHz": 42.9, "highest_NQR_line_MHz": 21.5}}}, "structure": {"cell": {"a": 9.37}, "sites": [["Sr", "4a", 0.0667, 0.0667, 0.0667], ["Sr", "4a", 0.5701, 0.5701, 0.5701], ["Sr", "4a", 0.8145, 0.8145, 0.8145], ["La", "4a", 0.314, 0.314, 0.314], ["As", "12b", 0.007, 0.2503, 0.3789]], "relaxed_in": "r²SCAN+rVV10", "starting_structure": "a calculated one from the Alexandria database"}, "ground_state": {"method": "r²SCAN+rVV10", "program": "dft", "energy_above_hull_meV_per_atom": 0, "magnetic_order": "none"}, "notes_on_the_results": {"notes": ["By Löwdin's projections, As's p orbital along the axis of Vzz holds 1.32 electrons, and the two across it 1.35 each on average. These counts move charge from anions to cations, so they compare only between sites with like neighbours, and to about 0.03 electron. In our tests an imbalance of under 0.2 electron followed the gradient poorly."]}, "run_times": {"this_property": ["r²SCAN+rVV10 single point with electric field gradients (28 atoms, 54 k-points): 22 s on 16 vCPUs (AMD EPYC).", "r²SCAN+rVV10 single point (28 atoms, 54 k-points): 28 s on 16 vCPUs (AMD EPYC).", "Together these used 13 vCPU-minutes."]}}